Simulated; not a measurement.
{"formula": "Ho(NO3)3", "space_group": "P2_1/c", "property": "Bader charges", "method": {"name": "r²SCAN+rVV10, with Bader's analysis of the density", "program": "our DFT code", "known_error": "In our tests on ten compounds of lanthanides with 4f in the core, our DFT code's charge on the lanthanide was 0.03 to 0.08 e higher than VASP's, and no other element's differed by more."}, "notes": ["Sites are numbered by element in the order of the structure's list, and are given only where an element's atoms differ by 0.05 e or more.", "A Bader charge is not an oxidation state: in a salt it's usually smaller, and in an alloy it also counts how the atoms share the space.", "Our own script averages the atoms' charges, and gives any maximum of the density on a bond between two like atoms of a non-metal or metalloid to those atoms.", "The remaining notes are on the crystal's structure and ground state.", "Ho is calculated as trivalent, with its 4f electrons held in the core, so their moment and levels are left out. Its PAW file is pslibrary's, regenerated with an added f projector that was set by agreement with VASP.", "The gap in r²SCAN+rVV10 is usually too narrow, but the 4f levels that are left out, above all Pr's and Tb's, can really lie inside a wide gap, and make the real one narrower still."], "structure": {"cell": {"a": 10.841, "b": 6.059, "c": 9.498, "beta": 92.99}, "sites": [["Ho", "4e", 0.2373, 0.1787, 0.211], ["N", "4e", 0.0084, 0.1115, 0.6725], ["N", "4e", 0.2886, 0.73, 0.1952], ["N", "4e", 0.3841, 0.215, 0.9694], ["O", "4e", 0.0484, 0.2618, 0.0811], ["O", "4e", 0.0793, 0.0688, 0.7785], ["O", "4e", 0.0969, 0.5333, 0.8414], ["O", "4e", 0.2212, 0.6771, 0.6011], ["O", "4e", 0.2649, 0.232, 0.9557], ["O", "4e", 0.314, 0.5308, 0.1875], ["O", "4e", 0.3313, 0.6559, 0.7959], ["O", "4e", 0.4276, 0.1538, 0.0863], ["O", "4e", 0.4442, 0.2388, 0.3683]], "relaxed_in": "r²SCAN+rVV10", "starting_structure": "a calculated one from the Materials Project"}, "values": {"mean_charges_e": {"Ho": 2.3, "N": 0.9, "O": -0.56}, "charges_of_unlike_sites_e": {"O1": -0.54, "O2": -0.56, "O3": -0.57, "O4": -0.55, "O5": -0.66, "O6": -0.61, "O7": -0.53, "O8": -0.52, "O9": -0.47}, "mean_basin_volumes_Å3": {"Ho": 12.3, "N": 5.7, "O": 14.0}}, "ground_state": {"method": "r²SCAN+rVV10", "program": "our DFT code", "energy_above_hull_meV_per_atom": 0, "magnetic_order_without_4f_moments": "none"}, "run_times": {"this_property": ["Our DFT code, r²SCAN+rVV10 single point with Bader charges (52 atoms, 72 k-points): 36 s on 16 vCPUs (AMD EPYC)."]}}